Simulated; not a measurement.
{"material": "amorphous Ta₀.₆Sc₀.₄O₂.₁ on monolayer MoS₂", "family": "amorphous insulators on monolayer channels", "design": {"channel": "MoS2", "host": "Ta", "guest": "Sc", "share": 0.4, "nitrogen": 0}, "what": "one periodic stack of amorphous Ta₀.₆Sc₀.₄O₂.₁ and monolayer MoS₂, with two interfaces", "formula": "Mo12Sc14Ta22H8O80S24", "method": "A stack is periodic, with one perfect trigonal prismatic sheet of 12 formula units between the two faces of a film of the insulator. The film was melted and quenched alone by the learned potential PET-MAD, with every mass set to 25 u, and four hydrogens on each face, which extra anions balance (two H₂O in an oxide). Restraints kept it within 21 Å, the anions apart, and each hydrogen on an anion near its face. That potential, with D3's dispersion, laid the sheet on the film and set the stack's height. Then r²SCAN+rVV10 relaxed its atoms for up to about eight steps at Γ, and r²SCAN at one other k-point lined up the sheet and the film's middle by the potentials at their atoms. The insulator's edges are medians over 6 cells of the glass alone, which PET-MAD quenched and r²SCAN relaxed. They are from PBE0 with 1/ε∞ of exact exchange, in one snapshot of PET-MAD's zero-point and 300 K vibrations. The sheet is cut from the 2H crystal, as r²SCAN+rVV10 relaxes that. Its edges are the free sheet's in HSE06, each moved as spin–orbit coupling moves r²SCAN's. The code is our DFT code, but for the crystal, the spin–orbit shifts and the glass's ε∞, which are VASP's.", "check_against_measurements": {"summary": "This method failed its check, against 20 barriers for holes by photoemission on MoS₂ and WS₂ of one or more layers. A change of insulator was 1.31 eV off (root mean square), where 0.5 was allowed and predicting no change gives 1.28. The values were 1.0 eV off, and the worst, one each of TiO₂ and ZnO, 2.5 eV. Three changes of channel on silica were 0.95 eV off, against 0.57. Six conduction edges by internal photoemission were from 0.4 eV too low to 1.4 eV too high. These figures are from before hydrogen was tethered to the anions in the melt. The channel's gap, which the barrier for electrons subtracts, is unchecked, as are the density, the permittivity and the bonds.", "properties": {}}, "caveats": ["The barriers rest on the dipoles of the film's faces, which the potential and the assumed amount of hydrogen set, and the standard errors leave that out. The potential feels no long-range field, and nothing keeps a film unpolarised. So a stack's barriers are for the film's middle, between faces whose own can differ by 2 eV. An insulator that is grown on a sheet may meet it quite differently, and its screening of the sheet's gap isn't included.", "A stack has a gap if r²SCAN gives it over 0.3 eV at its one k-point. The others are averaged in, and the mean is unsound if they are the majority.", "By our own rule, a cell is partly crystallised if its cations' strongest Bragg peak is over half a perfect crystal's. Glassy ones have 0.15 to 0.4 of it, and some lie between.", "The hybrid's gaps of these glasses can miss those of real films by about 2 eV either way. Silica's is 9.9 eV against a measured 8.9 (Afanas'ev and Stesmans, 2000).", "The quick quench leaves defects in some films, such as molecules of water, or silicon with under four anions."], "this_stack": {"electron_barrier_ev": 2.352, "hole_barrier_ev": 1.446, "r2scan_gap_at_one_k_point_ev": 2.125}, "mean_of_all_stacks": {"electron_barrier_ev": 1.823, "hole_barrier_ev": 1.975, "percent_with_a_gap": 100.0}, "partly_crystallised": false, "strongest_bragg_peak_of_the_cations": 0.432, "closest_pair_across_without_hydrogen": {"atoms": "S–O", "angstrom": 2.92}, "hydrogens_on_no_anion": 0, "oxygens_with_two_or_more_hydrogens": 1, "quench_ps": 14.4, "structure_from_learned_potential": {"lattice_angstrom": [[11.0, 0.0, 0.0], [-5.5, 9.526, 0.0], [0.0, 0.0, 25.9]], "sites_fractional": [["Mo", 0.1798, 0.6881, 0.0593], ["S", 0.8487, 0.3571, 0.9987], ["S", 0.8467, 0.3561, 0.1187], ["Mo", 0.3477, 0.023, 0.0589], ["S", 0.0145, 0.6895, 0.9992], ["S", 0.0133, 0.6881, 0.1194], ["Mo", 0.1801, 0.1898, 0.0597], ["S", 0.8483, 0.8562, 0.0001], ["S", 0.8468, 0.8556, 0.1195], ["Mo", 0.3465, 0.5219, 0.0593], ["S", 0.0139, 0.189, 0.9996], ["S", 0.0137, 0.1899, 0.1196], ["Mo", 0.5145, 0.8555, 0.0595], ["S", 0.1804, 0.5223, 0.9993], ["S", 0.1803, 0.522, 0.1192], ["Mo", 0.5136, 0.3568, 0.0578], ["S", 0.1796, 0.0235, 0.0003], ["S", 0.1814, 0.0233, 0.1195], ["Mo", 0.68, 0.6886, 0.0592], ["S", 0.3448, 0.3556, 0.9988], ["S", 0.3481, 0.3562, 0.1189], ["Mo", 0.8477, 0.0232, 0.0596], ["S", 0.5133, 0.6887, 0.9994], ["S", 0.5137, 0.6886, 0.1193], ["Mo", 0.6814, 0.1902, 0.0582], ["S", 0.3481, 0.8549, 0.9997], ["S", 0.3471, 0.8559, 0.1189], ["Mo", 0.8479, 0.5227, 0.0589], ["S", 0.5135, 0.1888, 0.998], ["S", 0.516, 0.1931, 0.1172], ["Mo", 0.0143, 0.8551, 0.0598], ["S", 0.6819, 0.5241, 0.9986], ["S", 0.6802, 0.5218, 0.1186], ["Mo", 0.0138, 0.3557, 0.0592], ["S", 0.681, 0.0217, 0.999], ["S", 0.6806, 0.0243, 0.1191], ["Ta", 0.1237, 0.2755, 0.3854], ["Sc", 0.6352, 0.038, 0.6435], ["O", 0.0501, 0.1608, 0.6899], ["O", 0.4263, 0.9369, 0.4833], ["Sc", 0.3317, 0.6093, 0.3622], ["O", 0.9772, 0.3446, 0.556], ["Ta", 0.0385, 0.9804, 0.6781], ["Sc", 0.9843, 0.1865, 0.6114], ["O", 0.2072, 0.8113, 0.5375], ["O", 0.5063, 0.9191, 0.5856], ["O", 0.758, 0.4004, 0.5126], ["O", 0.5191, 0.7454, 0.5182], ["Ta", 0.0056, 0.441, 0.3053], ["Ta", 0.1062, 0.8369, 0.8403], ["O", 0.743, 0.4145, 0.8092], ["Ta", 0.2339, 0.8284, 0.3594], ["O", 0.4783, 0.3085, 0.7077], ["O", 0.0525, 0.8657, 0.3557], ["Ta", 0.1313, 0.3873, 0.501], ["O", 0.8878, 0.5995, 0.4367], ["O", 0.8772, 0.4998, 0.3266], ["O", 0.3245, 0.4124, 0.5073], ["O", 0.2457, 0.4646, 0.4214], ["O", 0.2637, 0.2318, 0.3798], ["Ta", 0.4419, 0.0725, 0.2888], ["O", 0.7895, 0.0771, 0.5665], ["O", 0.2138, 0.0049, 0.6861], ["O", 0.696, 0.637, 0.709], ["O", 0.4344, 0.2981, 0.5928], ["O", 0.9993, 0.4368, 0.4656], ["O", 0.6075, 0.2564, 0.4054], ["O", 0.0695, 0.6356, 0.8446], ["Ta", 0.6587, 0.02, 0.7777], ["Ta", 0.9025, 0.899, 0.3151], ["O", 0.1382, 0.2534, 0.557], ["O", 0.2487, 0.7459, 0.7002], ["Ta", 0.2492, 0.5973, 0.6693], ["O", 0.7324, 0.3962, 0.6865], ["O", 0.6205, 0.4474, 0.3351], ["Sc", 0.2594, 0.9727, 0.4861], ["Sc", 0.6117, 0.2777, 0.7579], ["O", 0.3661, 0.188, 0.4783], ["O", 0.499, 0.4557, 0.4083], ["O", 0.801, 0.7914, 0.3908], ["O", 0.2914, 0.6521, 0.6007], ["Sc", 0.4666, 0.5774, 0.4662], ["O", 0.2218, 0.8983, 0.7852], ["O", 0.2762, 0.8924, 0.2893], ["O", 0.0248, 0.9508, 0.2583], ["O", 0.7838, 0.9662, 0.2902], ["O", 0.9223, 0.8857, 0.7313], ["O", 0.0211, 0.8983, 0.4794], ["O", 0.4051, 0.6015, 0.6961], ["O", 0.6629, 0.8428, 0.7801], ["O", 0.0909, 0.5385, 0.244], ["O", 0.6566, 0.2216, 0.5935], ["O", 0.9136, 0.2977, 0.3734], ["O", 0.6957, 0.5059, 0.6117], ["O", 0.5247, 0.6893, 0.4005], ["O", 0.8396, 0.1869, 0.6618], ["O", 0.091, 0.4126, 0.6772], ["Sc", 0.6001, 0.758, 0.7077], ["O", 0.6405, 0.015, 0.853], ["O", 0.8912, 0.2671, 0.2756], ["O", 0.9059, 0.712, 0.8131], ["O", 0.2359, 0.5986, 0.504], ["O", 0.6198, 0.1075, 0.3077], ["O", 0.507, 0.0742, 0.7805], ["O", 0.9521, 0.6153, 0.7264], ["O", 0.6958, 0.0205, 0.3887], ["O", 0.5525, 0.9271, 0.7143], ["Ta", 0.9544, 0.7869, 0.421], ["O", 0.041, 0.9642, 0.8455], ["O", 0.1562, 0.801, 0.4318], ["Ta", 0.607, 0.6133, 0.3518], ["Ta", 0.3069, 0.239, 0.5385], ["Ta", 0.7786, 0.2413, 0.5396], ["O", 0.674, 0.8601, 0.6415], ["Sc", 0.6907, 0.862, 0.5673], ["Sc", 0.0729, 0.637, 0.4888], ["Ta", 0.3753, 0.7891, 0.5413], ["O", 0.756, 0.8614, 0.8787], ["O", 0.762, 0.7167, 0.3003], ["Ta", 0.7459, 0.5593, 0.5419], ["Sc", 0.5432, 0.0365, 0.4207], ["O", 0.9481, 0.6497, 0.542], ["Ta", 0.7961, 0.1172, 0.3317], ["O", 0.9782, 0.9993, 0.6083], ["O", 0.0583, 0.2284, 0.4559], ["O", 0.605, 0.5365, 0.4993], ["O", 0.7951, 0.7597, 0.5501], ["O", 0.4259, 0.2287, 0.3009], ["Ta", 0.4701, 0.2899, 0.3745], ["Ta", 0.943, 0.2538, 0.7255], ["O", 0.9745, 0.0946, 0.3536], ["Sc", 0.8626, 0.8744, 0.8048], ["Ta", 0.93, 0.5411, 0.7948], ["Sc", 0.8155, 0.3706, 0.4291], ["Sc", 0.3468, 0.9508, 0.723], ["Sc", 0.0095, 0.856, 0.5641], ["O", 0.8736, 0.0949, 0.7733], ["O", 0.3936, 0.8243, 0.3788], ["Ta", 0.5544, 0.2918, 0.6474], ["O", 0.2213, 0.889, 0.9015], ["O", 0.4537, 0.0673, 0.2168], ["O", 0.9572, 0.7713, 0.6405], ["O", 0.4998, 0.1066, 0.6691], ["O", 0.7476, 0.2076, 0.7454], ["Ta", 0.8222, 0.6057, 0.6773], ["O", 0.3809, 0.0489, 0.3734], ["O", 0.1594, 0.4049, 0.3281], ["O", 0.1508, 0.6346, 0.3457], ["O", 0.9906, 0.4095, 0.7714], ["O", 0.2032, 0.0438, 0.5524], ["O", 0.7237, 0.1722, 0.4729], ["O", 0.4601, 0.5853, 0.3115], ["H", 0.7787, 0.4746, 0.3202], ["H", 0.1128, 0.5128, 0.2112], ["H", 0.3956, 0.9928, 0.1931], ["H", 0.0144, 0.9801, 0.2245], ["H", 0.7006, 0.9095, 0.8774], ["H", 0.5649, 0.0249, 0.867], ["H", 0.8162, 0.8955, 0.9086], ["H", 0.2397, 0.9727, 0.9197]]}, "structure_after_r2scan": {"lattice_angstrom": [[11.0, 0.0, 0.0], [-5.5, 9.526, 0.0], [0.0, 0.0, 25.9]], "sites_fractional": [["Mo", 0.2129, 0.7507, 0.0574], ["S", 0.8806, 0.4185, 0.9968], ["S", 0.8797, 0.4168, 0.1176], ["Mo", 0.3811, 0.0853, 0.0568], ["S", 0.0454, 0.7494, 0.9976], ["S", 0.0466, 0.7505, 0.1181], ["Mo", 0.2135, 0.2515, 0.0572], ["S", 0.8812, 0.9179, 0.9978], ["S", 0.8807, 0.9174, 0.118], ["Mo", 0.3802, 0.5849, 0.0571], ["S", 0.0465, 0.2511, 0.997], ["S", 0.0474, 0.2515, 0.1177], ["Mo", 0.5482, 0.9179, 0.0574], ["S", 0.2131, 0.585, 0.9968], ["S", 0.2135, 0.5843, 0.1175], ["Mo", 0.5467, 0.4187, 0.0564], ["S", 0.2133, 0.0842, 0.9971], ["S", 0.2149, 0.0852, 0.1176], ["Mo", 0.7135, 0.7508, 0.0575], ["S", 0.3792, 0.4182, 0.9965], ["S", 0.3805, 0.4183, 0.1172], ["Mo", 0.8807, 0.0849, 0.0577], ["S", 0.5476, 0.7514, 0.9969], ["S", 0.5469, 0.7507, 0.1177], ["Mo", 0.7138, 0.2512, 0.0568], ["S", 0.3812, 0.9171, 0.9973], ["S", 0.3809, 0.9181, 0.117], ["Mo", 0.8796, 0.5841, 0.0578], ["S", 0.5472, 0.2514, 0.9962], ["S", 0.5481, 0.2542, 0.1161], ["Mo", 0.0476, 0.9172, 0.0577], ["S", 0.7145, 0.5854, 0.9968], ["S", 0.7121, 0.5835, 0.1176], ["Mo", 0.0469, 0.4179, 0.0572], ["S", 0.7144, 0.0841, 0.9969], ["S", 0.7139, 0.0853, 0.1177], ["Ta", 0.0997, 0.2515, 0.3868], ["Sc", 0.6282, 0.0218, 0.6417], ["O", 0.045, 0.1437, 0.6884], ["O", 0.422, 0.92, 0.4847], ["Sc", 0.3127, 0.5853, 0.3614], ["O", 0.9695, 0.3232, 0.5552], ["Ta", 0.0372, 0.9644, 0.6757], ["Sc", 0.9842, 0.1753, 0.6114], ["O", 0.1981, 0.8028, 0.5342], ["O", 0.4657, 0.9079, 0.5934], ["O", 0.7408, 0.3722, 0.5115], ["O", 0.52, 0.7449, 0.5239], ["Ta", 0.9737, 0.4154, 0.3154], ["Ta", 0.0985, 0.8206, 0.8381], ["O", 0.735, 0.3973, 0.8038], ["Ta", 0.2244, 0.8147, 0.3609], ["O", 0.4799, 0.3073, 0.7028], ["O", 0.0327, 0.8321, 0.3543], ["Ta", 0.1241, 0.3712, 0.4999], ["O", 0.8599, 0.5865, 0.4539], ["O", 0.8546, 0.4539, 0.3563], ["O", 0.3151, 0.3928, 0.4995], ["O", 0.2173, 0.4413, 0.4194], ["O", 0.2404, 0.2076, 0.3837], ["Ta", 0.4493, 0.0746, 0.2862], ["O", 0.7777, 0.0565, 0.5681], ["O", 0.2135, 0.9911, 0.6845], ["O", 0.6939, 0.6217, 0.7041], ["O", 0.4354, 0.2872, 0.5889], ["O", 0.9884, 0.4197, 0.4664], ["O", 0.5929, 0.2225, 0.4091], ["O", 0.056, 0.6178, 0.8445], ["Ta", 0.6516, 0.0009, 0.7756], ["Ta", 0.8847, 0.8663, 0.3146], ["O", 0.1492, 0.2543, 0.5598], ["O", 0.2429, 0.7265, 0.6991], ["Ta", 0.2403, 0.5773, 0.6678], ["O", 0.7357, 0.3844, 0.6821], ["O", 0.6229, 0.4286, 0.3467], ["Sc", 0.2594, 0.9623, 0.477], ["Sc", 0.6022, 0.2564, 0.7526], ["O", 0.3732, 0.1898, 0.471], ["O", 0.4831, 0.4371, 0.4132], ["O", 0.7863, 0.7649, 0.3915], ["O", 0.2737, 0.6312, 0.5989], ["Sc", 0.4592, 0.5764, 0.4716], ["O", 0.2179, 0.8765, 0.784], ["O", 0.2856, 0.903, 0.2927], ["O", 0.9964, 0.9069, 0.2551], ["O", 0.7643, 0.9341, 0.2911], ["O", 0.9175, 0.8717, 0.728], ["O", 0.0244, 0.8937, 0.4745], ["O", 0.3993, 0.5836, 0.6919], ["O", 0.657, 0.824, 0.7779], ["O", 0.0133, 0.509, 0.2507], ["O", 0.6464, 0.1988, 0.5921], ["O", 0.9043, 0.2574, 0.3793], ["O", 0.699, 0.4956, 0.6068], ["O", 0.5076, 0.669, 0.4023], ["O", 0.8344, 0.17, 0.6607], ["O", 0.0825, 0.3916, 0.6745], ["Sc", 0.5935, 0.7391, 0.705], ["O", 0.629, 0.9926, 0.8508], ["O", 0.8523, 0.2419, 0.2837], ["O", 0.8996, 0.6995, 0.8106], ["O", 0.2353, 0.5846, 0.5026], ["O", 0.5929, 0.0676, 0.3195], ["O", 0.5005, 0.0558, 0.7786], ["O", 0.9486, 0.6033, 0.7244], ["O", 0.6887, 0.9839, 0.3923], ["O", 0.5463, 0.9084, 0.7124], ["Ta", 0.9427, 0.7647, 0.4229], ["O", 0.0398, 0.9535, 0.8404], ["O", 0.1304, 0.7599, 0.4306], ["Ta", 0.5915, 0.5903, 0.3562], ["Ta", 0.3083, 0.232, 0.5356], ["Ta", 0.7706, 0.2192, 0.5385], ["O", 0.6628, 0.8403, 0.6378], ["Sc", 0.7065, 0.847, 0.5657], ["Sc", 0.0652, 0.6177, 0.4926], ["Ta", 0.3668, 0.7803, 0.5442], ["O", 0.7623, 0.8605, 0.8777], ["O", 0.7389, 0.6855, 0.3014], ["Ta", 0.7485, 0.5446, 0.5363], ["Sc", 0.535, 0.0077, 0.4209], ["O", 0.9504, 0.6247, 0.5501], ["Ta", 0.7829, 0.083, 0.3349], ["O", 0.9796, 0.9872, 0.605], ["O", 0.0452, 0.2055, 0.4587], ["O", 0.5912, 0.5281, 0.5051], ["O", 0.8106, 0.7495, 0.5432], ["O", 0.4202, 0.2046, 0.3189], ["Ta", 0.4426, 0.2559, 0.3935], ["Ta", 0.9366, 0.2359, 0.7242], ["O", 0.9598, 0.0628, 0.3521], ["Sc", 0.8583, 0.8632, 0.8019], ["Ta", 0.9223, 0.5249, 0.7923], ["Sc", 0.8042, 0.3513, 0.4292], ["Sc", 0.3434, 0.9325, 0.7217], ["Sc", 0.0208, 0.8408, 0.5624], ["O", 0.867, 0.0754, 0.7721], ["O", 0.3809, 0.8039, 0.3793], ["Ta", 0.5572, 0.2836, 0.6443], ["O", 0.2049, 0.8784, 0.9022], ["O", 0.4906, 0.1126, 0.2161], ["O", 0.9602, 0.7636, 0.6387], ["O", 0.51, 0.1059, 0.6742], ["O", 0.7429, 0.1899, 0.7447], ["Ta", 0.8225, 0.5928, 0.6735], ["O", 0.336, 0.0093, 0.3975], ["O", 0.1326, 0.3806, 0.3276], ["O", 0.1438, 0.6226, 0.3409], ["O", 0.9851, 0.3952, 0.7687], ["O", 0.2064, 0.0382, 0.5449], ["O", 0.7172, 0.145, 0.4732], ["O", 0.4419, 0.549, 0.315], ["H", 0.7207, 0.4396, 0.3413], ["H", 0.0157, 0.4764, 0.2164], ["H", 0.4557, 0.0418, 0.189], ["H", 0.9657, 0.8893, 0.2196], ["H", 0.6982, 0.8991, 0.876], ["H", 0.5529, 0.0026, 0.8643], ["H", 0.828, 0.9081, 0.9054], ["H", 0.2222, 0.9674, 0.9159]]}, "definitions": "The barrier for holes is the channel's valence edge less the insulator's, and that for electrons is the insulator's conduction edge less the channel's. By our own rule, the glass's valence edge passes over one filled level for every 20 anions, which in oxides usually puts it 0.2 to 0.7 eV under the highest, and with nitrogen can put it further. Its conduction edge passes over up to as many empty levels that are spread over fewer than ten atoms.", "run_times": ["r²SCAN and HSE06 on the channel in our DFT code, 2 runs (3 to 12 atoms): 8 to 30 s each on 16 vCPUs (AMD EPYC, Intel Xeon).", "melt, quench and vibrations of the glass with PET-MAD, 6 runs (99 atoms): 2,067 to 2,148 s each on 4 vCPUs (AMD EPYC).", "r²SCAN relaxation of the glass in our DFT code, 6 runs (99 atoms): 135 to 538 s each on 16 vCPUs (AMD EPYC, Intel Xeon).", "levels of the glass in our DFT code, once with HSE06 and twice with dielectric-dependent PBE0, 6 runs (99 atoms): 218 to 419 s each on 16 vCPUs (AMD EPYC).", "melt and quench of the film with PET-MAD, 16 runs (124 atoms): 1,950 to 2,430 s each on 4 vCPUs (AMD EPYC).", "relaxation of the sheet on the film with PET-MAD and D3, 16 runs (160 atoms): 234 to 647 s each on 4 vCPUs (AMD EPYC, Intel Xeon).", "r²SCAN+rVV10 relaxation of the stack in our DFT code, 16 runs (160 atoms): 65 to 120 s each on 16 vCPUs (AMD EPYC, Intel Xeon)."]}